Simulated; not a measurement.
{"formula": "Cs2NaNiF6", "space_group": "C2/m", "property": "relaxed structure and formation energy", "method": {"name": "r²SCAN+U (U = 2.4 eV on Ni)", "program": "dft", "known_error": "On oxides and halides with a U in our tests, it missed measured formation enthalpies by 0.03 eV per atom and volumes by 1% on average. Its competing phases and elements may have used any of our builds. Put on one zero, their energies agreed within 0.13 meV per atom in nine of ten, but about one magnetic run in fifty ended in another state."}, "notes": ["A learned potential took the relaxation's first steps, and DFT finished it. No distortion of lower symmetry was looked for, except any that an order of spins or orbitals brings, so the crystal may be unstable against one.", "The hull is built from a list of measured and predicted phases of these elements, in the same method. Most of those were relaxed by a learned potential and then loosely by DFT, which in a few left the potential's cell as it was.", "The energies of the metals with a U, and of O₂, F₂ and Cl₂, each have a shift that is fitted to measured formation enthalpies.", "In our tests on fluorides of Cr and Co, the method favoured the metal's higher valence by about 0.2 eV per metal atom, which bears on the energy above the hull.", "A label such as Cs1 counts that element's sites, in the structure's order.", "The formation energy is relative to bcc Cs, bcc Na, Ni's fitted energy and F₂'s fitted energy.", "In our tests on five chlorides and bromides, the gap in r²SCAN with a U was up to 1.5 eV too narrow. We have tested no fluoride, whose gap may be several eV too narrow.", "r²SCAN+U can choose the wrong magnetic order, or give one to a crystal that really has none.", "With a U, an order of the d orbitals can distort a crystal far more than it really does."], "caution": "Some of these results are doubtful; see the notes after them.", "structure": {"cell": {"a": 10.641, "b": 6.251, "c": 10.625, "beta": 109.97}, "sites": [["Cs", "4i", 0.1226, 0, 0.3836], ["Cs", "4i", 0.2855, 0, 0.8485], ["Na", "4i", 0.3997, 0, 0.2111], ["Ni", "2a", 0, 0, 0], ["Ni", "2d", 0, 0.5, 0.5], ["F", "4i", 0.1723, 0, 0.1063], ["F", "4i", 0.4009, 0, 0.6067], ["F", "8j", 0.0412, 0.2219, 0.8925], ["F", "8j", 0.113, 0.2877, 0.6165]], "relaxed_in": "r²SCAN+U (U = 2.4 eV on Ni)", "before_relaxation": {"source": "a calculated one from the Open Quantum Materials Database", "space_group": "R-3m", "cell": {"a": 6.036, "c": 29.329}, "sites": [["Cs", "6c", 0, 0, 0.1273], ["Cs", "6c", 0, 0, 0.2832], ["Na", "6c", 0, 0, 0.404], ["Ni", "3a", 0, 0, 0], ["Ni", "3b", 0, 0, 0.5], ["F", "18h", 0.1459, 0.8541, 0.4617], ["F", "18h", 0.1492, 0.8508, 0.0366]]}}, "values": {"formation_energy_eV_per_atom": -2.653, "energy_above_hull_meV_per_atom": 0, "band_gap_eV": 1.03, "gap_is_direct": true, "least_direct_gap_eV": 1.03, "density_g_per_cm3": 4.61, "volume_Å3_per_atom": 16.61, "magnetic_order": "ferromagnetic", "kind_of_order_is_decided_in_this_method": false, "net_moment_μB_per_formula_unit": 1.0, "dimensions_of_bonding": 3, "is_polar": false, "nearest_neighbours_Å": {"Ni–F": 1.79, "Na–F": 2.26, "Cs–F": 3.09}, "neighbours": {"Cs1": "12 F at 3.09 to 3.17 Å [CsF₁₂ anticuboctahedron]", "Cs2": "12 F at 3.10 to 3.35 Å [CsF₁₂ cuboctahedron]", "Na": "6 F at 2.26 to 2.33 Å [NaF₆ octahedron, angles 68 to 101°]", "Ni1 and Ni2": "6 F at 1.79 to 1.94 Å [NiF₆ octahedron, angles 87 to 93°]", "F1, F2, F3 and F4": "1 Ni at 1.79 to 1.94 Å, 1 Na at 2.26 to 2.33 Å and 4 Cs at 3.09 to 3.35 Å"}, "shortest_distances_of_other_pairs_Å": {"Na–Ni": 2.89, "Cs–Na": 3.62, "Cs–Ni": 3.76}, "lowest_mixture_of_other_formulas": [{"formula": "Cs2NiF5", "space_group": "P4/mmm", "share_of_atoms": 0.8, "formation_energy_eV_per_atom": -2.568, "structure_is_by_analogy": true}, {"formula": "NaF", "space_group": "Fm-3m", "share_of_atoms": 0.2, "formation_energy_eV_per_atom": -2.962, "structure_is_from": "the Materials Project"}], "energy_above_that_mixture_meV_per_atom": -6}, "notes_on_the_results": {"notes": ["Another state ties with parallel spins, which are shown by convention.", "The lowest orders that were compared lie within 1 meV per magnetic atom of each other, so in this method the crystal would order only below about 10 K, if at all, unless other pairs of spins couple more strongly.", "The crystal's relaxation began in space group R-3m with 20 atoms in the primitive cell, and didn't keep that symmetry.", "Through its 6 F, Na shares a face with 1 Ni, and corners with 3 Ni. Through its 6 F, Ni1 shares corners with 6 Na. Through its 6 F, Ni2 shares faces with 2 Na. That count leaves out Cs.", "Another structure of this formula, one from the Materials Project in space group I4/mmm, lies 12 meV per atom above the crystal.", "The magnetic order is undecided, since the lowest states are too close to rank with confidence.", "The gap depends on the order: in r²SCAN+U and on the same k-points, another state, with opposed spins and no net moment, has a gap that is 0.07 eV wider.", "Occupations of the d shells' natural orbitals, out of 1 for each spin, with U = 2.4 eV on Ni: Ni1, majority 1.00 × 4, 0.45 and minority 1.00 × 3, 0.30, 0.21; Ni2, majority 1.00 × 4, 0.46 and minority 1.00 × 3, 0.31, 0.22.", "The electrons with a U may settle in several states, and this is the lowest that a search found in this cell. The orbitals with a U have less symmetry than the starting structure, and the atoms were free to follow.", "The band gap is direct, at the zone-boundary point k = (1, 0, 0). Both edges of the gap belong to the majority spin. The valence bands are as high at Γ, to within 0.01 eV. The conduction bands are as low at the zone-boundary point k = (1, 0, −0.5), to within 0.01 eV. Here k is in the reciprocal axes of the conventional cell."]}, "run_times": {"relaxation_and_ground_state": ["The learned potential PET-OMat, first guess at the structure, which DFT may not use (20 atoms): 6 s on 4 vCPUs (AMD EPYC).", "r²SCAN+U single point, 6 runs (20 atoms, 32 k-points, spin-polarised): 62 s to 2.7 min each on 4 vCPUs (Intel Xeon), summing to 10 min.", "r²SCAN+U search for the lowest filling of the orbitals, 5 runs (20 atoms, spin-polarised, light settings): from 80 s (15 k-points) to 21 min (16 k-points) on 4 vCPUs (Intel Xeon), summing to 53 min.", "r²SCAN+U single point, 17 runs (20 atoms): from 19 s (30 k-points, light settings) to 2.4 min (32 k-points, spin-polarised) on 4 vCPUs (Intel Xeon), summing to 13 min.", "r²SCAN+U single point, 7 runs (40 atoms, spin-polarised, light settings): from 13 s (18 k-points) to 40 s (16 k-points) on 16 vCPUs (Intel Xeon), summing to 2.6 min.", "r²SCAN+U relaxation, 7 runs (spin-polarised): from 22 s (20 atoms, 108 k-points, 2 steps) to 94 s (20 atoms, 64 k-points, 6 steps) on 16 vCPUs (Intel Xeon), summing to 5.0 min.", "r²SCAN+U single point with band energies, 2 runs (20 atoms, 108 k-points, spin-polarised): 22 s (bands at 17 k-points) and 43 s (bands at 69 k-points) on 16 vCPUs (Intel Xeon).", "Together these used 7.4 vCPU-hours."]}}